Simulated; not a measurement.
{"formula": "CuBe", "space_group": "Pm-3m", "property": "Bader charges", "method": {"name": "r²SCAN, with Bader's analysis of the density", "program": "our DFT code", "known_error": "In our tests on over 100 crystals, our DFT code's and VASP's mean charges of an element differed by 0.01 e in the median, and by about 0.3 e at most, in perchlorates, where our DFT code's match a calculation with all the electrons."}, "notes": ["A Bader charge is not an oxidation state: in a salt it's usually smaller, and in an alloy it also counts how the atoms share the space.", "Our own script averages the atoms' charges, and gives any maximum of the density on a bond between two like atoms of a non-metal or metalloid to those atoms.", "Electrons between the atoms, as in an electride, count as an atom's unless the density has a maximum there."], "values": {"mean_charges_e": {"Cu": -1.43, "Be": 1.43}, "mean_basin_volumes_Å3": {"Cu": 16.4, "Be": 2.7}}, "structure": {"cell": {"a": 2.673}, "sites": [["Cu", "1a", 0, 0, 0], ["Be", "1b", 0.5, 0.5, 0.5]], "relaxed_in": "r²SCAN", "starting_structure": "a measured one from the Crystallography Open Database"}, "ground_state": {"method": "r²SCAN", "program": "our DFT code", "energy_above_hull_meV_per_atom": 0, "magnetic_order": "none"}, "run_times": {"this_property": ["Our DFT code, r²SCAN single point with Bader charges (2 atoms, 10,976 k-points): 4 s on 4 vCPUs (AMD EPYC)."]}}